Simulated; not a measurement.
{"formula": "YRh4Sn3", "space_group": "R-3m", "property": "relaxed structure and formation energy", "method": {"name": "r²SCAN", "program": "dft", "known_error": "On alloys and other crystals with few anions or none in our tests, it missed measured formation enthalpies by 0.05 eV per atom and volumes by 1.5% on average. Its competing phases and elements may have used any of our builds. Put on one zero, their energies agreed within 0.13 meV per atom in nine of ten, but about one magnetic run in fifty ended in another state."}, "notes": ["A learned potential took the relaxation's first steps, and DFT finished it. No distortion of lower symmetry was looked for, except any that an order of spins or orbitals brings, so the crystal may be unstable against one.", "The values with spin–orbit coupling rest on a further run, with no atom moved. All the others leave it out.", "The hull is built from a list of measured and predicted phases of these elements, in the same method. Most of those were relaxed by a learned potential and then loosely by DFT, which in a few left the potential's cell as it was.", "In our tests the cohesive energies of 22 transition metals missed by 0.4 eV per atom on average, and a compound carries its elements' errors in proportion.", "The states at the Fermi level are averaged over about 0.1 eV.", "A label such as Rh1 counts that element's sites, in the structure's order.", "The formation energy is relative to hcp Y (ferromagnetic in r²SCAN, unlike the real metal; the moments lower that metal by about 40 meV per Y atom), fcc Rh and grey Sn.", "Our list of phases has no other structure of this formula, so none was compared.", "r²SCAN puts grey tin, the reference for Sn, about 0.1 eV per atom too far below white tin, the metal (against the real difference in Mehl et al., arXiv:2010.07168). So a metal's formation energy can be about 0.1 eV too high for each Sn atom, as our fit to measured intermetallics also finds, with a wide scatter. That changes its energy above the hull only where elemental Sn is a competing phase."], "structure": {"cell": {"a": 4.548, "c": 23.962}, "sites": [["Y", "3a", 0, 0, 0], ["Rh", "6c", 0, 0, 0.1307], ["Rh", "6c", 0, 0, 0.3939], ["Sn", "3b", 0, 0, 0.5], ["Sn", "6c", 0, 0, 0.2542]], "relaxed_in": "r²SCAN", "before_relaxation": {"source": "a calculated one from the Alexandria database", "space_group": "R-3m", "cell": {"a": 4.62, "c": 23.573}, "sites": [["Y", "3a", 0, 0, 0], ["Rh", "6c", 0, 0, 0.1304], ["Rh", "6c", 0, 0, 0.3904], ["Sn", "3b", 0, 0, 0.5], ["Sn", "6c", 0, 0, 0.2551]]}}, "values": {"formation_energy_eV_per_atom": -0.592, "energy_above_hull_meV_per_atom": 73, "cohesive_energy_eV_per_atom": 5.05, "band_gap_eV": 0.0, "states_at_fermi_level_per_eV_per_atom": 0.43, "unenhanced_sommerfeld_coefficient_mJ_per_K2_per_mol_of_atoms": 1.0, "density_g_per_cm3": 9.94, "volume_Å3_per_atom": 17.89, "magnetic_order": "none", "formation_energy_with_spin_orbit_eV_per_atom": -0.587, "band_gap_with_spin_orbit_eV": 0.0, "states_at_fermi_level_with_spin_orbit_per_eV_per_atom": 0.43, "dimensions_of_bonding": 3, "is_polar": false, "nearest_neighbours_Å": {"Rh–Sn": 2.54, "Y–Rh": 3.0}, "neighbours": {"Y": "8 Rh (6 at 3.00 and 2 at 3.13 Å) and 6 Sn at 3.24 Å", "Rh1": "7 Sn (3 at 2.76, 3 at 2.90 and 1 at 2.96 Å), 6 Rh (3 at 3.12 and 3 at 3.14 Å) and 1 Y at 3.13 Å", "Rh2": "5 Sn (1 at 2.54, 3 at 2.66 and 1 at 3.35 Å), 3 Y at 3.00 Å and 3 Rh at 3.12 Å", "Sn1": "8 Rh (2 at 2.54 and 6 at 2.76 Å) [cube]", "Sn2": "8 Rh (7 at 2.66 to 2.96 and 1 at 3.35 Å), 3 Y at 3.24 Å and 3 Sn at 3.36 Å"}, "lowest_mixture_of_other_formulas": [{"formula": "YRh4Sn2", "space_group": "Pnma", "share_of_atoms": 0.375, "formation_energy_eV_per_atom": -0.653, "structure_is_by_analogy": true}, {"formula": "RhSn", "space_group": "Pnma", "share_of_atoms": 0.321, "formation_energy_eV_per_atom": -0.488, "structure_is_by_analogy": true}, {"formula": "Y4Rh7Sn6", "space_group": "Im-3m", "share_of_atoms": 0.304, "formation_energy_eV_per_atom": -0.865, "structure_is_by_analogy": true}], "energy_above_that_mixture_meV_per_atom": 73}, "notes_on_the_results": {"notes": ["The RhSn in the mixture lies 27 meV per atom below a measured form, which is in space group P2_13 (COD 1538742).", "No lower state came from starting with parallel or opposed spins."]}, "run_times": {"relaxation_and_ground_state": ["The learned potential PET-MAD, first guess at the structure, which DFT may not use (8 atoms): 14 s on 4 vCPUs (Intel Xeon).", "r²SCAN single point, 9 runs: from 4 s (8 atoms, 64 k-points, spin-polarised) to 36 s (16 atoms, 128 k-points, spin-polarised, light settings) on 4 vCPUs, summing to 2.7 min.", "r²SCAN single point, 2 runs (16 atoms, 128 k-points, spin-polarised, light settings): 14 to 15 s each on 16 vCPUs (AMD EPYC).", "r²SCAN relaxation (8 atoms, 256 k-points, 5 steps): 16 s on 4 vCPUs (AMD EPYC).", "r²SCAN single point with band energies (8 atoms, 392 k-points, bands at 180 k-points): 9 s on 16 vCPUs (AMD EPYC).", "r²SCAN single point with density of states (8 atoms, 196 k-points, 1,568-point k-mesh for the density of states): 16 s on 4 vCPUs (AMD EPYC).", "r²SCAN+SOC single point with density of states (8 atoms, 196 k-points, 1,568-point k-mesh for the density of states): 44 s on 16 vCPUs (Intel Xeon).", "Together these used 36 vCPU-minutes."]}}